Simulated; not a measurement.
{"formula": "Ca2ZnN2", "space_group": "I4/mmm", "property": "effective masses", "method": {"name": "r²SCAN without spin–orbit coupling or phonons, as the bare bands' conductivity masses, averaged over each edge's carriers at 300 K", "program": "The DFT code and BoltzTraP2 26.3.1", "known_error": "In our tests against HSE06 with spin–orbit coupling, r²SCAN's mean masses were 8% off for the electrons of 12 semiconductors and 13% off for the holes of nine, which were mostly too light."}, "notes": ["A carrier's mass is the harmonic mean over directions.", "The distance to the next band is the least at one k-point, among the states within 0.1 eV of the edge.", "Values are capped at 50 mₑ. A heavier mass is only rough, and the interpolation's noise can make it far too light.", "Coordinates of k are in the reciprocal axes of the conventional cell."], "values": {"electron_mass_mₑ": 1.2, "electron_masses_by_direction_mₑ": {"in the ab plane": 0.83, "along c": "over 50"}, "electron_density_of_states_mass_mₑ": 4.9, "effective_density_of_conduction_states_at_300_K_per_cm3": 2.7e+20, "conduction_bottom_at": "near k = (0.51, 0, 0.01)", "distance_to_the_next_conduction_band_eV": 2.87, "hole_mass_mₑ": 1.1, "hole_masses_by_direction_mₑ": {"in the ab plane": 0.78, "along c": 4.4}, "hole_density_of_states_mass_mₑ": 2.1, "effective_density_of_valence_states_at_300_K_per_cm3": 7.7e+19, "valence_top_at": "zone-boundary point k = (0, 0, 1)", "distance_to_the_next_valence_band_eV": 0.0}, "structure": {"cell": {"a": 3.572, "c": 12.503}, "sites": [["Ca", "4e", 0, 0, 0.3369], ["Zn", "2a", 0, 0, 0], ["N", "4e", 0, 0, 0.1456]], "relaxed_in": "r²SCAN", "starting_structure": "a measured one from the Crystallography Open Database"}, "ground_state": {"method": "r²SCAN", "program": "dft", "energy_above_hull_meV_per_atom": 0, "magnetic_order": "none"}, "notes_on_the_results": {"notes": ["Electrons, whose edge lies at a point near k = (0.51, 0, 0.01): 0.83 mₑ in the ab plane and 110 along c, with a harmonic mean of 1.24. Their density-of-states mass, with all bands and valleys, is 4.93 mₑ. At the edge's own wavevector, the next band lies 3.12 eV higher. Among the states within 0.1 eV of the edge, that vertical distance falls to about 2.87 eV.", "Two bands meet at the valence top.", "The remaining notes are on the crystal's structure and ground state.", "At its size, the gap in r²SCAN is typically 20 to 40% too narrow, by our tests, and can be under half the real one."]}, "run_times": {"this_property": ["r²SCAN single point with band energies, 6 runs (5 atoms, 147 k-points): from 4 s (bands at 44 k-points) to 13 s (bands at 320 k-points) on 4 vCPUs, summing to 54 s.", "BoltzTraP2, band interpolation and Boltzmann transport (5 atoms, 3 bands, 614 irreducible k-points): 31 s on 4 vCPUs (AMD EPYC).", "Together these used 5.7 vCPU-minutes."]}}